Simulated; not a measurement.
{"formula": "CaPdF5", "space_group": "Immm", "property": "relaxed structure and formation energy", "method": {"name": "r²SCAN", "program": "dft", "known_error": "On oxides and halides in our tests, it missed measured formation enthalpies by 0.07 eV per atom and volumes by 1% on average. Its competing phases and elements may have used any of our builds. Put on one zero, their energies agreed within 0.13 meV per atom in nine of ten, but about one magnetic run in fifty ended in another state."}, "notes": ["A learned potential took the relaxation's first steps, and DFT finished it. No distortion of lower symmetry was looked for, except any that an order of spins or orbitals brings, so the crystal may be unstable against one.", "The hull is built from a list of measured and predicted phases of these elements, in the same method. Most of those were relaxed by a learned potential and then loosely by DFT, which in a few left the potential's cell as it was.", "In our tests the cohesive energies of 22 transition metals missed by 0.4 eV per atom on average, and a compound carries its elements' errors in proportion.", "A label such as F1 counts that element's sites, in the structure's order.", "The formation energy is relative to fcc Ca, fcc Pd (ferromagnetic in r²SCAN, unlike the real metal; the moments lower that metal by about 10 meV per Pd atom) and F₂ molecules.", "Its gap is called direct or indirect in the zone of the magnetic cell, which is twice as large as the crystal's primitive cell and folds its bands.", "r²SCAN can choose the wrong magnetic order, or give one to a crystal that really has none."], "caution": "Some of these results are doubtful; see the notes after them.", "values": {"formation_energy_eV_per_atom": -2.61, "energy_above_hull_meV_per_atom": 56, "cohesive_energy_eV_per_atom": 4.12, "band_gap_eV": 0.47, "gap_is_direct": false, "least_direct_gap_eV": 0.75, "density_g_per_cm3": 3.68, "volume_Å3_per_atom": 15.58, "magnetic_order": "antiferromagnetic", "kind_of_order_is_decided_in_this_method": true, "net_moment_μB_per_formula_unit": 0.0, "dimensions_of_bonding": 3, "is_polar": false, "nearest_neighbours_Å": {"Pd–F": 1.94, "Ca–F": 2.18}, "neighbours": {"Ca": "6 F (2 at 2.18 and 4 at 2.41 Å) [2 more F at 3.18 Å]", "Pd": "6 F (2 at 1.94, 2 at 1.97 and 2 at 2.08 Å) [PdF₆ octahedron]", "F1": "2 Pd at 2.08 Å (180° apart)", "F2": "1 Pd at 1.97 Å and 2 Ca at 2.41 Å", "F3": "1 Pd at 1.94 Å and 1 Ca at 2.18 Å"}, "shortest_distances_of_other_pairs_Å": {"Ca–Pd": 3.8}, "lowest_mixture_of_other_formulas": [{"formula": "PdF3", "space_group": "R-3", "share_of_atoms": 0.571, "formation_energy_eV_per_atom": -1.483, "structure_is_from": "our own calculations"}, {"formula": "CaF2", "space_group": "Fm-3m", "share_of_atoms": 0.429, "formation_energy_eV_per_atom": -4.245, "structure_is_from": "the Materials Project"}], "energy_above_that_mixture_meV_per_atom": 56}, "structure": {"cell": {"a": 4.161, "b": 6.363, "c": 8.238}, "sites": [["Ca", "2a", 0, 0, 0], ["Pd", "2c", 0.5, 0.5, 0], ["F", "2d", 0.5, 0, 0.5], ["F", "4h", 0, 0.3094, 0.5], ["F", "4i", 0, 0, 0.2644]], "relaxed_in": "r²SCAN", "before_relaxation": {"source": "a calculated one from the Alexandria database", "space_group": "Immm", "cell": {"a": 4.212, "b": 6.457, "c": 8.33}, "sites": [["Ca", "2a", 0, 0, 0], ["Pd", "2c", 0.5, 0.5, 0], ["F", "2d", 0.5, 0, 0.5], ["F", "4h", 0, 0.3091, 0.5], ["F", "4i", 0, 0, 0.2631]]}}, "notes_on_the_results": {"notes": ["Through its 6 F, Ca shares edges with 2 Ca, and corners with 6 Pd. Through its 6 F, Pd shares corners with 6 Ca and 2 Pd (Pd–F–Pd 180°).", "Another structure of this formula, one built by analogy with a form of CaNiF₅, in space group C2/c, lies 31 meV per atom below the crystal. That structure has a formation energy of −2.642 eV per atom and 15.3 Å³ per atom, and is listed with 14 atoms in its primitive cell. On its own mesh of k-points, that structure's gap is 0.9 eV in r²SCAN (a full calculation may find another magnetic order, and a gap that differs by about 1 eV).", "Without a U, the gap in r²SCAN of a compound with moments on an open d shell can be several times too narrow."]}, "run_times": {"relaxation_and_ground_state": ["The learned potential PET-MAD, first guess at the structure, which DFT may not use (7 atoms): 14 s on 4 vCPUs (AMD EPYC).", "r²SCAN single point, 8 runs: from 6 s (7 atoms, 192 k-points, light settings) to 16 s (7 atoms, 768 k-points) on 4 vCPUs, summing to 84 s.", "r²SCAN single point, 4 runs (14 atoms, spin-polarised): from 6 s (96 k-points, light settings) to 12 s (192 k-points) on 16 vCPUs (AMD EPYC), summing to 32 s.", "r²SCAN relaxation, 7 runs: from 5 s (7 atoms, 360 k-points, 5 steps) to 13 s (7 atoms, 360 k-points, spin-polarised, 7 steps) on 16 vCPUs (AMD EPYC), summing to 65 s.", "r²SCAN relaxation, 4 runs: from 34 s (7 atoms, 360 k-points, spin-polarised, 2 steps) to 65 s (14 atoms, 100 k-points, spin-polarised, 6 steps) on 16 vCPUs (AMD EPYC), summing to 3.1 min.", "r²SCAN single point, 4 runs: from 20 s (7 atoms, 768 k-points) to 73 s (14 atoms, 189 k-points, spin-polarised) on 16 vCPUs (AMD EPYC), summing to 3.3 min.", "r²SCAN single point with band energies, 3 runs (14 atoms, 192 k-points, spin-polarised): from 11 s (bands at 15 k-points) to 22 s (bands at 164 k-points) on 16 vCPUs (AMD EPYC), summing to 48 s.", "Together these used 2.5 vCPU-hours."]}}